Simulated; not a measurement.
{"material": "rutile TiO₂ with 1 Sr for Ti and 2 interstitial H in 16 formula units, in the lowest arrangement found, stress-free", "wanted": "its energy against competing phases", "series": ["rutile TiO₂ with 1 Sr for Ti in 16 formula units, made neutral, in the lowest arrangement found, stress-free: what makes it neutral changes", "rutile TiO₂ with 1 M for Ti and 2 interstitial H in 16 formula units, in the lowest arrangement found, stress-free: M changes", "rutile TiO₂ with n times 1 Sr for Ti and 2 interstitial H, in the lowest arrangement found, stress-free: the share changes"], "method": "Plane-wave PAW DFT in VASP 6.6.1 (a patched build, r10), at 0 K and without spin, in a neutral periodic cell, Ti₁₅SrH₂O₃₂. It has a cutoff of 600 eV, mostly the GW potentials, a correction for Pulay stress, and 8 k-points, moved a quarter of a step off Γ. The learned potential PET-MAD relaxed all 294 distinct arrangements of the added and missing atoms. It then searched for distortions from 222 shaken starts, and PBEsol relaxed its lowest 6 minima and went on from the lowest. The arrangements had two searches, of which the second and longer favoured symmetric ones, and replaced the first only if PBEsol put it 3 meV per formula unit lower. Each functional relaxed the atoms and the lattice itself, and went on downhill wherever a vibration at Γ was unstable, alone or with a strain, whose stiffness was taken from the learned potential. So only distortions with this cell's period were tried. Each other phase has its own search and relaxations, in a cell and on a k-mesh of its own. HSE06's energies are for the r²SCAN+rVV10 structures, as PBEsol's on a fine k-mesh plus the hybrid's change from it on a coarse one.", "definitions": "A formula unit is that of the undoped host, TiO₂, with its share of any added or missing atoms. Energies have no zero-point or thermal part, and no surfaces. A cell's framework is the bonds of the cations on Ti's sites, up to 1.3 times each one's mean length. The cell counts as its phase while it keeps most of the ideal framework's bonds, gains few others, and keeps roughly its shape, so it may be tilted, distorted, or rebuilt around a dopant. Coordinations are Hoppe's effective ones.", "known_errors": ["Against measurements, where the first method is judged by marks that were set beforehand.", "The enthalpy from undoped rutile to anatase, brookite and α-PbO₂-type TiO₂, in r²SCAN+rVV10, PBEsol, the LDA and HSE06: 3 changes are off by 169%, 287%, 240% and 305% of their mean size (mark 50%); the sign is right in 0, 0, 0 and 0 of 3 (mark 100%). That misses.", "Every method here puts undoped anatase, brookite and α-PbO₂-type TiO₂ below rutile, though all three are measured to lie above it.", "In four cases, finer k-meshes moved these energies by up to 1.5 meV per formula unit (6% of that difference), and HSE06's by up to 4 meV (1% of that one).", "A doped cell is one arrangement, and not an average over them. So the arrangement, and the cell's shape, can decide the sign of a change, and of a trend with the share.", "The learned potential slightly favours polar forms. Of the first 135 cells that were searched again from another seed, two ended lower, by 1 and 4 meV per formula unit. "], "the anatase phase's energy over the rutile one's, in meV per formula unit": {"r²SCAN+rVV10": -19.5, "PBEsol": -70.9, "LDA": -40.6, "HSE06": -110.8, "methods_agree_on_the_sign": "yes"}, "changes": {"from": "rutile TiO₂, stress-free", "the anatase phase's energy over the rutile one's, in meV per formula unit": {"r²SCAN+rVV10": -15.2, "PBEsol": -8.1, "LDA": -6.0, "HSE06": -19.5, "methods_agree_on_the_sign": "yes"}}, "each_phase_in_r²SCAN+rVV10": {"rutile": {"space_group": "P1", "a_b_c_A": [4.713, 4.58, 3.011], "volume_per_formula_unit_A3": 32.49, "mean_bond_A_and_coordination": {"Ti": [1.945, 5.5], "Sr": [2.329, 6.0], "H": [0.981, 1.0]}, "framework's_bonds": {"ideal": 96, "lost": 0, "new": 0}, "largest_shift_from_an_ideal_site_A": 0.54, "HSE06_gap_eV": 3.58}, "anatase": {"space_group": "C2", "a_b_c_A": [3.767, 3.767, 10.063], "volume_per_formula_unit_A3": 35.71, "mean_bond_A_and_coordination": {"Ti": [1.94, 5.7], "Sr": [2.388, 6.0], "H": [0.97, 1.0]}, "framework's_bonds": {"ideal": 96, "lost": 2, "new": 0}, "largest_shift_from_an_ideal_site_A": 0.87, "HSE06_gap_eV": 3.66}}, "run_times": ["a search with the learned potential PET-MAD, 2 runs (50 atoms): 566 to 694 s each on 16 vCPUs (AMD EPYC).", "a search with the learned potential PET-MAD, 2 runs (50 atoms): 613 to 763 s each on 32 vCPUs (AMD EPYC).", "PBEsol relaxation in VASP, 13 runs (50 atoms): 318 to 1,320 s each on 32 vCPUs (AMD EPYC, Intel Xeon).", "PBEsol forces on displaced atoms in VASP, 32 runs (50 atoms): 1,201 to 2,660 s each on 32 vCPUs (AMD EPYC, Intel Xeon).", "r²SCAN+rVV10 relaxation in VASP, 4 runs (50 atoms): 959 to 1,891 s each on 32 vCPUs (AMD EPYC, Intel Xeon).", "PBEsol permittivity and Born charges by perturbation theory in VASP, 3 runs (50 atoms): 1,464 to 3,289 s each on 32 vCPUs (AMD EPYC).", "r²SCAN+rVV10 forces on displaced atoms in VASP, 21 runs (50 atoms): 803 to 1,938 s each on 32 vCPUs (AMD EPYC, Intel Xeon).", "r²SCAN+rVV10 relaxation under constant forces in VASP, 4 runs (50 atoms): 1,472 to 2,887 s each on 32 vCPUs (AMD EPYC, Intel Xeon).", "r²SCAN+rVV10 levels on a fine mesh in VASP (50 atoms): 1,890 s on 32 vCPUs (AMD EPYC).", "PBEsol relaxation under constant forces in VASP, 2 runs (50 atoms): 1,250 to 1,314 s each on 32 vCPUs (AMD EPYC).", "PBEsol levels on a fine mesh in VASP, 3 runs (50 atoms): 647 to 988 s each on 32 vCPUs (AMD EPYC, Intel Xeon).", "LDA relaxation in VASP, 2 runs (50 atoms): 346 to 954 s each on 32 vCPUs (AMD EPYC).", "LDA forces on displaced atoms in VASP, 9 runs (50 atoms): 168 to 2,186 s each on 32 vCPUs (AMD EPYC, Intel Xeon).", "LDA permittivity and Born charges by perturbation theory in VASP (50 atoms): 3,763 s on 32 vCPUs (AMD EPYC).", "LDA relaxation under constant forces in VASP, 2 runs (50 atoms): 748 to 804 s each on 32 vCPUs (AMD EPYC).", "LDA levels on a fine mesh in VASP (50 atoms): 746 s on 32 vCPUs (Intel Xeon).", "HSE06 single point in VASP, 2 runs (50 atoms): 1,569 to 1,677 s each on 32 vCPUs (AMD EPYC, Intel Xeon).", "dielectric-dependent hybrid single point in VASP (50 atoms): 2,263 s on 32 vCPUs (AMD EPYC)."]}